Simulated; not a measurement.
{"formula": "MgCu2P2", "space_group": "P-3m1", "property": "Bader charges", "method": {"name": "r²SCAN, with Bader's analysis of the density", "program": "our DFT code", "known_error": "In our tests on over 100 crystals, our DFT code's and VASP's mean charges of an element differed by 0.01 e in the median, and by about 0.3 e at most, in perchlorates, where our DFT code's match a calculation with all the electrons."}, "notes": ["A Bader charge is not an oxidation state: in a salt it's usually smaller, and in an alloy it also counts how the atoms share the space.", "Our own script averages the atoms' charges, and gives any maximum of the density on a bond between two like atoms of a non-metal or metalloid to those atoms.", "Electrons between the atoms, as in an electride, count as an atom's unless the density has a maximum there."], "values": {"mean_charges_e": {"Mg": 1.66, "Cu": 0.31, "P": -1.14}, "mean_basin_volumes_Å3": {"Mg": 6.1, "Cu": 12.3, "P": 23.7}}, "structure": {"cell": {"a": 3.727, "c": 6.5}, "sites": [["Mg", "1a", 0, 0, 0], ["Cu", "2d", "1/3", "2/3", 0.3852], ["P", "2d", "1/3", "2/3", 0.7448]], "relaxed_in": "r²SCAN", "starting_structure": "a calculated one from the Alexandria database"}, "ground_state": {"method": "r²SCAN", "program": "our DFT code", "energy_above_hull_meV_per_atom": 95, "magnetic_order": "none"}, "run_times": {"this_property": ["Our DFT code, r²SCAN single point with Bader charges (5 atoms, 1,352 k-points): 24 s on 4 vCPUs (Intel Xeon)."]}}